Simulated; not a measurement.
{"property": "core-level binding energies and their shifts (XPS)", "surface": "hydroxylated α-Al₂O₃(0001), with 15.3 bridging OH per nm²", "species": "What this step leaves on the surface.", "step": "Hydrogen abstraction by a radical, on hydroxylated α-Al₂O₃(0001), with 15.3 bridging OH per nm²: first AlMe₃ monomer binds at O–H and loses Me as CH₄; and in this step the radical O takes a hydrogen from the grafted group's Me", "equation": "O–AlMe₂* + O → O–AlMe(CH₂)* + OH", "notation": "A star marks what is bound to the surface. The atoms before a grafted atom count the surface's hydrogens that its ligands have taken, and it may be bonded to more. Me is methyl.", "molecules": ["AlMe₃, trimethylaluminium (TMA)", "O, oxygen atom"], "structure_from": "r²SCAN+rVV10 in our DFT code relaxed it, after a search with a learned potential. In that functional the step's energy is -0.39 eV, where a negative one is downhill. That doesn't show that the step occurs, and the product may have lower forms.", "series": ["Core levels after a step on several surfaces: first AlMe₃ monomer binds at X–H and loses Me as CH₄; and in this step the radical O takes a hydrogen from the grafted group's Me, changing the surface", "Core levels after a step on hydroxylated α-Al₂O₃(0001), with 15.3 bridging OH per nm²: first AlL₃ binds at O–H and loses L as HL; and in this step the radical O takes a hydrogen from the grafted group's L, changing the ligand L", "Core levels after a step on hydroxylated α-Al₂O₃(0001), with 15.3 bridging OH per nm²: first a precursor of Al binds at O–H and loses Me as CH₄; and in this step the radical O takes a hydrogen from the grafted group's Me, changing the rest of the precursor"], "slab": "The slab was cut from the bulk crystal, with 4 Al–O₃–Al layers, of which the lowest is held. Each outer Al was replaced by three H. Its back is bare and relaxed. Here its cell has 50 Al, 84 O, 25 H and 2 C in all, on 1.37 nm², which makes 0.73 of the added species per nm².", "definition": "A binding energy is the energy that takes one electron out of that atom's core shell, with the other electrons relaxed and the nuclei held, as in the main line of an X-ray photoelectron spectrum (XPS). It counts from the clean face's vacuum level, with the substrate's own lines held where they are on the clean face, as spectra are aligned in practice. A measured spectrum counts from the sample's Fermi level, and so lies several eV lower, so it's the distances between the lines here, the substrate's included, that compare with one. A shift is this line less the other, so that a positive one is a higher binding energy. Its initial-state part is the change in the depth of the shell's Kohn–Sham level without a hole, and its final-state part is the rest, which is negative where the hole is better screened. Satellites, multiplets and vibrations are left out.", "method": "Plane-wave PAW DFT in VASP 6.6.1, in r²SCAN, HSE06 and PBEsol, all on that one structure, with a cutoff of 450 eV, real-space projectors, Gaussian smearing of 0.05 eV, the Γ point, and the Coulomb kernel cut off across the vacuum. The PAW files are Al_GW, O, H and C. Each energy is the difference of two self-consistent total energies, with and without the hole (ΔSCF). The hole is spherical and has no spin, and the rest of the core is frozen. The runs are spin-polarised, with the total moment held at 1 μB. The electron leaves the slab. Our own classical correction turns the thin slab, with a hole in every cell, into a thick solid with one hole. It treats the hole as a charge in a layered dielectric (after Komsa and Pasquarello, Phys. Rev. Lett. 110, 095505, 2013), whose permittivity is the slab's own answer to a field in r²SCAN. With a hole the bands' fillings are held, with few or no empty bands, so VASP's warnings of too few bands and of their order are expected. The energy is minimised until a step gains under 3 meV, or for at most 21 steps (twice, if those still gain over 30), in PBEsol from the ground state's orbitals, and then in each other functional from the last one's. That aims at the state which grows out of the ground state, though where the hole pulls an empty level down, electrons can drift into it. Charges are Bader's, from critic2, and count the hole's own. They're only a rough guide to a shift, since a hole makes its atom's basin swell, and the border between two atoms of one element moves easily. So a species' gain of Bader electrons overstates what the hole draws from the slab, most of all where its atom is bonded to the surface. A bond here is a distance within about 0.4 Å of the sum of two covalent radii. For H that is 0.3 Å, so a line's fragment may be named without an H that bridges to the surface.", "scale": "The calculation gives only differences, so each functional is made to match one measured line of each element, which no shift depends on: Al 2p3/2 at 72.7 eV from the Fermi level in aluminium (as given by Preobrajenski et al., 2021), with HSE06 made to match r²SCAN on AlCl3 gas instead; C 1s at 290.84 eV in CH4 gas (as given by Wang and Chong, 2025); O 1s at 539.9 eV in H2O gas (as given by Ozaki et al., 2016). ", "known_errors": "Our lab check was on OH, water and small molecules on oxides, half of them on TiO₂. r²SCAN missed 14 measured shifts between two lines of one element in one sample by 0.30 eV on average, or 11% of their mean size (HSE06 by 0.31 eV and PBEsol by 0.29 eV), and by 1.1 at most, and had the right sign in 14 of the 14 of 0.2 eV or more. It missed 4 distances between lines of unlike elements by 0.34 eV on average, or 0.16% (HSE06 by 0.26 eV and PBEsol by 0.53 eV), and by 0.5 at most. That met our own marks. It had no case like this one, with such a species on this sort of substrate, so these values' errors may be larger. The scale of Al is set in a metallic crystal, and carries over to other materials less well. On such scales r²SCAN's binding energies of gases were off from measurements by -0.1 to +0.1 eV for Sn, -1.2 to -0.3 eV for Ti, -1.1 to -0.3 eV for Cr, +0.3 to +0.4 eV for Fe and +0.2 to +0.9 eV for Co (at most 0.3%), and no other element was tested. A distance between such a line and another element's has that error too, and shifts between like compounds should be surer. On the molecules by which we chose the PAW files, r²SCAN's shifts differed on average from those of all-electron PySCF, whose whole core relaxes, by 0.15 eV for Al (6%; 6 molecules; 0.09 eV in the final-state part alone), 0.05 eV for C (1%; 10 molecules; 0.03 eV in the final-state part alone) and 0.03 eV for O (2%; 8 molecules; 0.05 eV in the final-state part alone). In tests on a few insulators and semiconductors, a line moved by 0.03 eV on average and 0.16 at most with the holes twice as far apart, at the same coverage (21 holes, in PBEsol); by 0.03 eV on average and 0.10 at most with a thicker slab (9 holes, in PBEsol); by 0.01 eV on average and 0.08 at most with a finer k-mesh (15 holes, in PBEsol); by 0.03 eV on average and 0.13 at most with a cutoff of 600 eV and exact projectors (9 holes, in r²SCAN). Between our thin slabs of one compound, the distance of the substrate's own lines from each other varies by up to about 0.4 eV (0.7 in SrTiO₃). No shift of a surface species from a free molecule was checked against measurements, and such a one also has the error of the face's vacuum level. The lines are for this coverage, and include the field of the species in the other cells. In three PBEsol tests outside metals, a quarter of the coverage moved a line by 0.14 to 0.37 eV, or 14 to 27% of the species' change to the vacuum level. A line also depends on its structure: bonds 0.02 Å shorter moved one molecule's Hf 4f by 0.22 eV.", "substrate": {"about": "Its own lines are of a hole on one atom near the clean slab's middle, which is only 4 Å under its outermost atoms, moved by their initial-state shifts to the mean of that element's atoms there.", "binding_energy_eV": {"Al 2p3/2": {"r²SCAN": 77.52, "HSE06": 77.42, "PBEsol": 77.28}, "O 1s": {"r²SCAN": 534.24, "HSE06": 534.16, "PBEsol": 534.34}}, "standard_deviation_of_those_atoms'_levels_in_r²SCAN_eV": {"Al": 0.13, "O": 0.04}, "electronic_permittivity_in_the_slab's_middle_in_r²SCAN": 3.1, "change_of_the_vacuum_level_from_the_clean_face's_in_r²SCAN_eV": 0.56}, "lines": [{"line": "Al 2p3/2", "atom": "Al1", "which_is": "Al in C2H5Al, bonded to 2 C, and to 2 O of the surface", "atoms_like_it_with_itself": 1, "bond_lengths_ang": {"C": [1.98, 1.99], "surface O": [1.77, 1.88]}, "height_over_the_clean_face's_outermost_heavy_atom_ang": 1.4, "binding_energy_eV": {"r²SCAN": 77.26, "HSE06": 77.2, "PBEsol": 77.15}, "shifts": [{"from": "the substrate's own line", "eV": {"r²SCAN": -0.26, "HSE06": -0.22, "PBEsol": -0.13}, "initial-state_part_in_r²SCAN_eV": -0.46, "final-state_part_in_r²SCAN_eV": 0.2}, {"from": "free AlMe3's Al bonded to 3 C", "eV": {"r²SCAN": -2.08, "HSE06": -2.1, "PBEsol": -2.17}, "initial-state_part_in_r²SCAN_eV": -1.05, "final-state_part_in_r²SCAN_eV": -1.03}], "in_r²SCAN": {"bader_charge_without_and_with_the_hole_e": [2.38, 2.62], "species'_gain_of_bader_electrons_with_the_hole": 0.28, "correction_for_the_hole's_images_already_included_eV": 2.4}}, {"line": "C 1s", "atom": "C2", "which_is": "C in C2H5Al, bonded to 2 H and Al", "atoms_like_it_with_itself": 1, "bond_lengths_ang": {"H": [1.09, 1.09], "Al": [1.98]}, "height_over_the_clean_face's_outermost_heavy_atom_ang": 2.5, "doubt": "Its energy was slow to settle, probably as electrons drifted into a level that the hole pulls down. So every functional's value may include some or all of that transfer, and a measured line may be split, or lie higher. The atom has a moment, so its measured line is split by the hole's spin, and this is only about the mean of those parts.", "binding_energy_eV": {"HSE06": 288.19, "PBEsol": 287.88}, "shifts": [{"from": "free AlMe3's C bonded to 3 H and Al", "eV": {"HSE06": -1.29, "PBEsol": -1.67}, "initial-state_part_in_r²SCAN_eV": -0.38, "final-state_part_in_r²SCAN_eV": -1.07}], "in_r²SCAN": {"bader_charge_without_and_with_the_hole_e": [-0.71, -1.19], "species'_gain_of_bader_electrons_with_the_hole": 0.28, "moment_without_and_with_the_hole_muB": [0.43, 0.4], "correction_for_the_hole's_images_already_included_eV": 2.45}}, {"line": "C 1s", "atom": "C3", "which_is": "C in C2H5Al, bonded to 3 H and Al", "atoms_like_it_with_itself": 1, "bond_lengths_ang": {"H": [1.09, 1.1, 1.1], "Al": [1.99]}, "height_over_the_clean_face's_outermost_heavy_atom_ang": 2.7, "binding_energy_eV": {"r²SCAN": 287.59, "HSE06": 287.61, "PBEsol": 287.69}, "shifts": [{"from": "free AlMe3's C bonded to 3 H and Al", "eV": {"r²SCAN": -1.86, "HSE06": -1.87, "PBEsol": -1.86}, "initial-state_part_in_r²SCAN_eV": -0.91, "final-state_part_in_r²SCAN_eV": -0.95}], "in_r²SCAN": {"bader_charge_without_and_with_the_hole_e": [-0.68, -1.35], "species'_gain_of_bader_electrons_with_the_hole": 0.12, "correction_for_the_hole's_images_already_included_eV": 2.54}}, {"line": "O 1s", "atom": "O4", "which_is": "surface O bonded to H and Al, and to Al of the species", "atoms_like_it_with_itself": 1, "bond_lengths_ang": {"H": [0.99], "Al": [1.89], "species Al": [1.88]}, "hydrogen_bonds": ["donated to O, 1.82 Å from the H"], "height_over_the_clean_face's_outermost_heavy_atom_ang": 0.2, "binding_energy_eV": {"r²SCAN": 536.19, "HSE06": 536.11, "PBEsol": 536.14}, "shifts": [{"from": "the substrate's own line", "eV": {"r²SCAN": 1.95, "HSE06": 1.96, "PBEsol": 1.8}, "initial-state_part_in_r²SCAN_eV": 1.42, "final-state_part_in_r²SCAN_eV": 0.53}], "in_r²SCAN": {"bader_charge_without_and_with_the_hole_e": [-1.56, -0.96], "correction_for_the_hole's_images_already_included_eV": 2.23}}, {"line": "O 1s", "atom": "O5", "which_is": "surface O bonded to 2 Al, and to Al of the species", "atoms_like_it_with_itself": 1, "bond_lengths_ang": {"Al": [1.8, 1.89], "species Al": [1.77]}, "hydrogen_bonds": ["accepted from O, 2.25 Å from the H"], "height_over_the_clean_face's_outermost_heavy_atom_ang": 0.0, "binding_energy_eV": {"r²SCAN": 534.1, "HSE06": 534.02, "PBEsol": 534.2}, "shifts": [{"from": "the substrate's own line", "eV": {"r²SCAN": -0.14, "HSE06": -0.13, "PBEsol": -0.15}, "initial-state_part_in_r²SCAN_eV": -0.46, "final-state_part_in_r²SCAN_eV": 0.32}], "in_r²SCAN": {"bader_charge_without_and_with_the_hole_e": [-1.65, -0.93], "correction_for_the_hole's_images_already_included_eV": 2.23}}], "agreement_of_the_functionals": {"shifts_whose_sign_they_agree_on": 6, "shifts_whose_sign_they_disagree_on": 0, "their_mean_span": "0.13 eV, or 10% of the shifts' mean size"}, "clean_face's_top_atoms'_binding_energies_in_r²SCAN_eV": ["O bonded to H and 2 Al, 0.0 Å deep: 535.89", "Al bonded to 6 O, 0.9 Å deep: 77.47", "Al bonded to 6 O, 1.2 Å deep: 77.80", "O bonded to 4 Al, 2.2 Å deep: 534.48"], "structure": {"about": "In Å, with z along the outward normal. The atoms with lines are numbered, and the rest of the species and the slab's nearest atoms follow.", "cell_ang": [[12.576, 0.0, 0.0], [-6.288, 10.891, 0.0], [0.0, 0.0, 21.0]], "atoms": ["Al1 0.00 0.00 0.00", "C2 -1.27 -1.04 1.11", "C3 1.22 0.95 1.25", "O4 0.92 -1.11 -1.21", "O5 -0.76 0.82 -1.38", "H 1.06 2.04 1.22", "H 2.28 0.77 1.07", "H 1.03 0.65 2.28", "H -2.19 -0.62 1.52", "H -1.04 -1.98 1.60", "H 1.78 -0.64 -1.34", "Al 0.23 2.02 -2.29", "H -1.71 -1.41 -0.60", "Al -0.70 -0.50 -2.73", "Al 1.14 -2.62 -2.31", "H 2.00 1.78 -0.61", "H -2.99 1.07 -1.39", "O 0.53 0.59 -3.59", "O -1.79 -1.55 -1.57", "O 2.70 -3.10 -1.50", "O 1.82 1.60 -1.53", "O 3.59 -0.62 -1.44", "O 2.26 -1.65 -3.55", "H 2.90 -2.93 -0.58", "O 0.02 -3.73 -1.42", "O -0.21 -2.12 -3.55", "O -1.13 2.51 -3.58", "O -0.16 3.57 -1.42", "O -2.25 -0.09 -3.62", "H 3.98 -0.90 -0.61", "O -3.75 0.46 -1.44", "O -2.70 3.12 -1.49", "H 0.40 -4.02 -0.59", "H -2.52 3.35 -0.58"]}, "run_times": ["the ground state of a slab in VASP, in PBEsol and then r²SCAN and then HSE06, with its answer to a field (161 atoms): 3,713 s on 16 vCPUs (AMD EPYC).", "a core hole of a slab in VASP, in PBEsol and then r²SCAN and then HSE06, 5 runs (161 atoms): 1,605 to 2,278 s each on 16 vCPUs (AMD EPYC, Intel Xeon)."]}